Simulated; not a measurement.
{"formula": "In2SnSe4", "space_group": "C2/m", "property": "dielectric response", "method": {"name": "r²SCAN perturbation theory for the field, and r²SCAN+rVV10 finite displacements for the vibrations, at 0 K", "program": "dft", "known_error": "In our tests against measurements, in r²SCAN, electronic permittivities were typically 5% off (81 crystals)."}, "notes": ["HSE06, or a U, can also open a gap in a crystal that is really a metal, and an insulator's response then doesn't apply to it.", "The remaining notes are on the crystal's structure and ground state.", "The ground state's two gaps alone don't show whether spin–orbit coupling has inverted the bands."], "caution": "The crystal's structure or ground state is in some doubt; see the notes after the results.", "values": {"static_permittivity": null, "electronic_permittivity": null, "ionic_permittivity": null, "refractive_index": null, "principal_refractive_indices": null, "birefringence": null, "reflectance_below_the_gap": null, "electronic_polarisability_Å3_per_formula_unit": null, "static_permittivity_tensor": null, "electronic_permittivity_tensor": null, "born_charges_e": null, "infrared_active_frequencies_cm-1": null, "permittivity_that_each_adds": null, "other_optical_frequencies_cm-1": null, "highest_polar_longitudinal_frequency_cm-1": null}, "structure": {"cell": {"a": 14.916, "b": 4.05, "c": 6.808, "beta": 113.47}, "sites": [["In", "4i", 0.2659, 0, 0.2827], ["Sn", "2a", 0, 0, 0], ["Se", "4i", 0.1302, 0, 0.4623], ["Se", "4i", 0.3563, 0, 0.0085]], "relaxed_in": "r²SCAN+rVV10", "starting_structure": "a calculated one from the Alexandria database"}, "ground_state": {"method": "r²SCAN+rVV10", "program": "dft", "energy_above_hull_meV_per_atom": 38, "magnetic_order": "none"}, "notes_on_the_results": {"notes": ["No permittivity is given. In r²SCAN+rVV10 the crystal has no gap, so it screens a steady field completely.", "The crystal has no gap in r²SCAN+rVV10, and a separate run found one of 0.14 eV in HSE06. Band gap in HSE06, with spin–orbit coupling: 0.12 eV, against 0.14 eV without it. With it the least direct gap is 0.80 eV.", "The remaining notes are on the crystal's structure and ground state.", "The ground state's bands, in r²SCAN+rVV10, touch or overlap only slightly, and that functional can close a real gap."]}}